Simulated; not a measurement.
{"property": "capture of carriers at a defect's level", "host": "zinc-blende GaAs", "formula": "GaAs", "space_group": "F-43m", "defect": "N on a site of As next to an interstitial H", "symbol": "N_As–H_i", "level": "(0/-1)", "method": "Every value is calculated by DFT, and not measured, in our plane-wave PAW DFT code. Each is under its method's name: the screened hybrid HSE06; DD-r²SCAN, which is r²SCAN with a share of 1/ε∞ = 0.086 of unscreened exact exchange; the middle-range hybrid HISS; or plain r²SCAN, whose gap is too narrow. The cell has 216 sites, on r²SCAN's lattice, with one mean-value k-point and smooth cutoffs centred on 480 eV (HSE06 and HISS) and 510 eV (DD-r²SCAN and r²SCAN). The defect's runs and the band edges take large frozen cores for As. Each charge's start came from a search of many sites, shapes and spins in r²SCAN and HSE06, on an earlier build. HSE06 relaxed those starts. To find two states that a downhill path joins, one charge's structure is then given the other charge and relaxed. Each method relaxed both states at those spins, and followed each along the line through the minima, with closed shells kept unpolarised. Lower electronic states were searched for at both minima's structures, and not at the other points. The points take a looser SCF tolerance than the default, which moved a test's energy by under 0.2 meV. Where the carrier leaves its orbital on the defect, the difference of the two curves is extended as a straight line. Levels have Kumagai and Oba's correction (Phys. Rev. B 89, 195205), and count from that method's own band edges. The ions beyond the cell are added, as a second vibration that a point charge displaces, to the relaxation energies, Huang–Rhys factors, light, barriers and cross-sections. Cross-sections follow Alkauskas, Yan and Van de Walle (Phys. Rev. B 90, 075202), on each method's anharmonic curves. All take HSE06's electron–phonon coupling with the bands within 26 meV of the edge, uncorrected for the cell's charge, and a point charge's Sommerfeld factor at HSE06's harmonic mean mass. That analysis is by our own code. There is no spin–orbit coupling, dispersion term, vibrational entropy or narrowing of the gap by vibrations.", "lab_check": {"result": "This kind missed most of the marks that were set before it was compared with measurements. Only its levels passed. The figures are HSE06's, mostly for Si, Ge and GaN, and no gate oxide or silicon nitride was checked.", "levels": "Passed in HSE06 and DD-r²SCAN, and missed in the other two. 55 of 57 were found, and missed by 0.13 eV on average (10% of the gap), and by up to 0.67. DD-r²SCAN's missed by 0.13, HISS's by 0.18 and r²SCAN's by 0.28. Differences within a host missed by 0.14 eV, which is 90% of their mean size, though those over 0.2 eV had the right sign in 93% of pairs. The only three in oxides (Ga₂O₃ and ZnO) were all about 0.4 eV too shallow (34 to 71% of their depth). HSE06's gaps of GaN and AlN are 8% too narrow, and the other hybrids' 5 to 16% too wide. Oxides' gaps may be further off.", "relaxation_energies": "Missed. 20 were too large by 0.17 eV on average (53% of the measured mean), as an offset and not a factor, and the other hybrids' were larger still. In GaN about 0.07 eV of that comes from how the measured ones are defined. Changes within a host were good to 28%, and those over 0.1 eV had the right sign in 96% of pairs. Ten phonon energies were 37% too low, largely as they leave out the ions beyond the cell.", "light": "Missed. All 16 energies were too low, by 0.45 eV on average (17%; DD-r²SCAN's missed by 12% and HISS's by 11%) and by up to 1.3 in ZnO, though changes over 0.2 eV within a host all had the right sign. Ten widths in GaN were within 11% on average, but their order was unreliable.", "cross_sections": "Missed badly. 30 of 44 got a value. The 16 that release under three times their relaxation energy were off by a median factor of 10, and by up to 10⁵. The other 14 were off by a median factor of about 6,000, and by up to 10¹⁰ or more, nearly all too low, as were all 7 at attractive centres.", "barriers": "Missed. The cross-sections' own had a value for only 11, which missed by 0.02 eV on average, or as much as their size. Of the 16 classical barriers on the curves, 8 were under 0.1 eV, and the rest were 0.12 to 2.3 eV. So a high barrier or a small cross-section here doesn't show that the real capture is slow."}, "known_error": "A random sample, of 69 levels of 25 defects, was repeated in HSE06 in a cell about twice as large, at one k-point. In gaps over 2 eV the levels moved by 0.3% of the gap on average, the relaxation energies by 1.5% of their mean and the barriers by 5% of theirs. In narrower gaps those were 1.3%, 7% and 27%, the last mostly in a few cases. Cross-sections typically moved under twofold, but at worst by over 10⁵ (in Ge). By the later, fuller set of those repeats, about one in nine distances between the minima, and one in seven Huang–Rhys factors, moved by 10% or more. Searching 26 crossings in all coordinates changed their barriers by about 20% of their mean, and lowered 5 by over 0.1 eV. In a small cell, VASP's HSE06 repeated 172 sums of the two relaxation energies to 0.3% of their mean in the wider gaps, and to 0.5% in the narrower. In one more it ended in another electronic state, and was 55% higher. A barrier that rests on an extended curve is rough. Searching 61 defects again, with three times the random moves, found a lower state at 7 of their 183 stable charges (4%).", "definitions": "Q is the mass-weighted distance along the straight line from the higher charge's minimum (x = 0) to the lower's (x = 1). A charge's relaxation energy is its energy at the other's structure above its own minimum. Its phonon energy is from the cell's curvature along Q about that minimum, and its Huang–Rhys factor counts the phonons in its relaxation. A barrier on the curves is the least classical energy at which the two states meet, with the carrier at its band's edge. Tunnelling or a crossing off the line can make a real activation energy far lower, and a repulsive centre's field adds to it. Marcus's is (released − λ)²/4λ, for the mean relaxation energy λ, where the two are within twofold. A capture is inverted if it releases more than the final charge's relaxation energy. Light's energies are vertical ones, between the level and that band's edge. They're given where they lie in the gap and both charges keep the carrier on the defect, and don't show that it glows. A width is at half height, for a Gaussian. It takes one vibration along the line for all those in the cell, and so is narrower than they would give wherever soft and stiff ones both take part. A cross-section is for direct capture by many phonons alone, into one final structure, and is the coefficient over √(3kT/m), with the density-of-states mass. It leaves out capture through excited or hydrogen-like states, other vibrations, Auger capture and light, so a real one can be far larger. The carrier is taken to be in its band, though many oxides trap holes by themselves. A host's atom between the sites, with an empty site beside it, has sometimes just swung aside by about 1 Å, with its bonds whole. A small v is a vacancy.", "notes_with_values_in_HSE06_unless_they_name_another_method": ["Some of these results are doubtful; see the notes after them."], "band_gap_eV": {"HSE06": 1.35, "DD-r²SCAN": 1.35, "HISS": 1.72, "r²SCAN": 0.96}, "level_above_valence_band_eV": {"HSE06": 0.76, "DD-r²SCAN": 0.77, "HISS": 1.0, "r²SCAN": 0.55}, "distance_between_the_minima_u½Å": {"HSE06": 11.35, "DD-r²SCAN": 11.5, "HISS": 11.47, "r²SCAN": 11.49}, "longest_move_of_an_atom_Å": {"HSE06": 1.15, "DD-r²SCAN": 1.18, "HISS": 1.18, "r²SCAN": 1.17}, "part_of_each_relaxation_energy_from_ions_beyond_the_cell_eV": 0.01, "states": [{"charge": 0, "net_spin_μB": 1, "structure_in_HSE06": "One N lies 0.90 Å from a 4-fold site of As, with 1 H at 1.03 Å and 3 Ga at 2.05 Å. One H lies between the sites, with 1 N at 1.03 Å, 3 Ga at 2.32 Å and 3 As at 2.70 Å. Those two atoms are 1.03 Å apart.", "relaxation_is_a_rough_one_from_an_extended_curve_in": "HSE06, DD-r²SCAN, HISS and r²SCAN", "relaxation_energy_eV": {"HSE06": 0.83, "DD-r²SCAN": 0.81, "HISS": 1.06, "r²SCAN": 0.76}, "phonon_energy_meV": {"HSE06": 15, "DD-r²SCAN": 16, "HISS": 17, "r²SCAN": 15}, "Huang_Rhys_factor": {"HSE06": 54.0, "DD-r²SCAN": 51.0, "HISS": 64.0, "r²SCAN": 49.0}}, {"charge": -1, "net_spin_μB": 0, "structure_in_HSE06": "One Ga lies between the sites, with 1 N at 2.00 Å, 1 H at 2.47 Å, 1 Ga at 2.52 Å and 2 As at 2.59 Å. One N lies 0.92 Å from a 4-fold site of As, with 1 H at 1.02 Å and 3 Ga at 2.00 to 2.02 Å. One H lies between the sites, with 1 N at 1.02 Å, 3 Ga at 2.38 to 2.47 Å and 3 As at 2.50 to 2.82 Å. A 4-fold site of Ga is empty, 1.28 Å from the Ga, 2.48 Å from the N and 2.41 Å from the H.", "relaxation_energy_eV": {"HSE06": 0.75, "DD-r²SCAN": 0.76, "HISS": 0.83, "r²SCAN": 0.7}, "phonon_energy_meV": {"HSE06": 20, "DD-r²SCAN": 21, "HISS": 21, "r²SCAN": 20}, "Huang_Rhys_factor": {"HSE06": 37.0, "DD-r²SCAN": 36.0, "HISS": 38.0, "r²SCAN": 34.0}}], "electron_capture": {"reaction": "N_As–H_i(0) + e⁻ → N_As–H_i(-1)", "centre": "neutral", "energy_released_eV": {"HSE06": 0.59, "DD-r²SCAN": 0.57, "HISS": 0.72, "r²SCAN": 0.41}, "barrier_on_the_curves_eV": {"HSE06": 0.13, "DD-r²SCAN": 0.16, "HISS": 0.07, "r²SCAN": 0.27}, "Marcus's_barrier_eV": {"HSE06": 0.01, "DD-r²SCAN": 0.01, "HISS": 0.01, "r²SCAN": 0.03}, "no_cross_section": "No usable electron–phonon coupling was obtained."}, "hole_capture": {"reaction": "N_As–H_i(-1) + h⁺ → N_As–H_i(0)", "centre": "attractive", "energy_released_eV": {"HSE06": 0.76, "DD-r²SCAN": 0.77, "HISS": 1.0, "r²SCAN": 0.55}, "barrier_rests_on_an_extended_curve_in": "HSE06, DD-r²SCAN, HISS and r²SCAN", "barrier_on_the_curves_eV": {"HSE06": 0.01, "DD-r²SCAN": 0.0, "HISS": 0.0, "r²SCAN": 0.06}, "Marcus's_barrier_eV": {"HSE06": 0.0, "DD-r²SCAN": 0.0, "HISS": 0.0, "r²SCAN": 0.01}, "no_cross_section": "No usable electron–phonon coupling was obtained."}, "agreement_between_methods": {"the_level_lies": {"in the gap's upper half": "HSE06, DD-r²SCAN, HISS and r²SCAN"}, "the_lower_barrier_on_the_curves_is": {"the hole's": "HSE06, DD-r²SCAN, HISS and r²SCAN"}, "the_electron's_capture_is": {"not inverted": "HSE06, DD-r²SCAN, HISS and r²SCAN"}, "the_hole's_capture_is": {"not inverted": "HSE06, DD-r²SCAN, HISS and r²SCAN"}, "range_of_λ_among_the_hybrids_as_percent_of_its_mean": 19}, "atoms_in_HSE06": {"orbital_that_takes_the_carrier": "By Löwdin's projections at x = 0.5 and one k-point, which can make like atoms differ, it has 36% on Ga7 (mostly p) and 12% on Ga1 (mostly p), and 12% on the half of the atoms that is furthest from the defect.", "bonds_and_near_distances_that_change_most_Å_from_0_to_-1": ["Ga1–Ga7 3.860 → 2.522", "Ga1–As3 2.480 → 3.381", "Ga1–As5 2.493 → 2.589", "Ga1–As4 2.493 → 2.589", "Ga7–As8 2.464 → 2.556", "Ga1–N1 2.051 → 2.001"], "columns": "atom | place at x = 0, in Å from the defect's middle | move to x = 1, in Å | moments at x = 0 and 1, in μB | Bader charges likewise", "nearest_atoms": ["H1 | 0.30 0.30 0.30 | 0.04 -0.15 0.04 | 0.01 0.00 | 0.34 0.36", "N1 | -0.30 -0.30 -0.30 | -0.06 0.14 -0.06 | 0.04 0.00 | -1.43 -1.45", "Ga1 | 0.50 -2.01 0.50 | -0.81 -0.15 -0.81 | 0.02 0.00 | 1.03 0.84", "Ga2 | 0.50 0.50 -2.01 | 0.03 0.14 0.02 | 0.02 0.00 | 1.03 1.04", "Ga3 | -2.01 0.50 0.50 | 0.02 0.14 0.03 | 0.02 0.00 | 1.03 1.04", "As1 | -0.81 2.04 2.04 | 0.05 0.03 0.05 | 0.00 0.00 | -0.84 -0.84", "As2 | 2.04 2.04 -0.81 | 0.05 0.03 0.05 | 0.00 0.00 | -0.84 -0.84", "As3 | 2.04 -0.81 2.04 | -0.11 -0.12 -0.11 | 0.00 0.00 | -0.84 -0.76", "Ga4 | 0.62 3.45 0.62 | 0.01 0.02 0.01 | 0.00 0.00 | 0.81 0.80", "Ga5 | 0.62 0.62 3.45 | 0.10 -0.06 -0.04 | 0.00 0.00 | 0.81 0.78", "Ga6 | 3.45 0.62 0.62 | -0.04 -0.06 0.10 | 0.00 0.00 | 0.81 0.78", "Ga7 | -2.22 -2.22 -2.22 | 0.15 -0.26 0.15 | 0.41 0.00 | 0.55 0.54", "As4 | -0.82 -3.56 1.93 | -0.01 0.04 -0.09 | 0.00 0.00 | -0.81 -0.80", "As5 | 1.93 -3.56 -0.82 | -0.09 0.04 -0.01 | 0.00 0.00 | -0.81 -0.80", "As6 | -0.85 -3.66 -3.67 | 0.01 -0.10 -0.07 | 0.07 0.00 | -0.81 -0.83", "As7 | -3.67 -3.66 -0.85 | -0.07 -0.10 0.01 | 0.07 0.00 | -0.81 -0.83", "As8 | -3.67 -0.84 -3.67 | 0.16 -0.08 0.16 | 0.07 0.00 | -0.81 -0.81"]}, "curves_in_HSE06": {"columns": "x | Q in u½Å | the cell's energy in eV above its own minimum, of N_As–H_i(0) | of N_As–H_i(-1). Brackets mark a point that the curve leaves out, as one charge's electrons are changing their state there or before it, and a dash one that wasn't obtained.", "points": ["-0.63 | -7.19 | 2.646 | 3.473", "-0.50 | -5.63 | 1.441 | 2.264", "-0.35 | -4.01 | 0.640 | 1.455", "-0.22 | -2.48 | 0.215 | 1.015", "0.00 | 0.00 | 0.000 | 0.740", "0.10 | 1.13 | 0.031 | 0.718", "0.20 | 2.27 | 0.109 | 0.716", "0.30 | 3.40 | 0.209 | 0.708", "0.40 | 4.54 | 0.313 | 0.669", "0.50 | 5.67 | 0.407 | 0.589", "0.60 | 6.81 | 0.487 | 0.469", "0.70 | 7.94 | 0.554 | 0.322", "0.80 | 9.08 | 0.610 | 0.172", "0.90 | 10.21 | (0.644) | 0.051", "1.00 | 11.35 | (0.662) | 0.000", "1.17 | 13.31 | (0.931) | 0.235", "1.27 | 14.37 | (1.346) | 0.644", "1.37 | 15.53 | (2.162) | 1.455", "1.46 | 16.59 | (3.378) | 2.669"]}, "host_crystal": {"primitive_cell_Å": ["2.8340 -2.8341 0.0000", "-2.8340 0.0000 -2.8340", "2.8340 2.8341 0.0000"], "supercell_matrix": [[3, 6, 3], [3, 0, 3], [3, 0, -3]], "nearest_image_Å": 17, "means_over_directions_in_r²SCAN": {"optical_permittivity": 11.67, "static_permittivity": 13.6, "mean_longitudinal_optical_phonon_meV": 36}, "masses_of_one_band_and_valley_in_HSE06": {"electron": {"density_of_states": 0.061, "harmonic_mean": 0.061}, "hole": {"density_of_states": 0.58, "harmonic_mean": 0.13}}}, "notes_on_the_results": {"notes_with_values_in_HSE06_unless_they_name_another_method": ["This N_As–H_i(0) lies 0.33 eV above the lowest that was found at that charge, and so is metastable. The level between the two charges' lowest states is at 1.09 eV from the valence band's edge.", "In HSE06, DD-r²SCAN, HISS and r²SCAN an atom moves by over 0.6 Å, so one straight vibration describes the change only roughly.", "In HISS the carrier changes its orbital on the defect between the minima. The curves keep to one orbital, so barriers beyond that change are less sure.", "In r²SCAN the curves leave out one or more points at or between the minima, from where the energy or slope breaks from their trend, so barriers beyond that are less sure.", "In this host bonds that should be equal can come out slightly unequal. "]}, "run_times": ["HSE06 relaxation and search for lower electronic states in our DFT code, 4 runs (217 atoms): 42 to 76 s each on one H100.", "HSE06 in our DFT code: both charges' relaxations, the points of both curves, and the searches for lower electronic states (217 atoms): 702 s on one H100.", "HSE06 relaxation of the perfect supercell, and band edges in the primitive cell, in our DFT code (216 atoms): 14 s on one H200.", "HSE06 electron–phonon couplings with the band edges in our DFT code (217 atoms): 365 s on one H100.", "DD-r²SCAN in our DFT code: both charges' relaxations, the points of both curves, and the searches for lower electronic states (217 atoms): 680 s on one H100.", "DD-r²SCAN relaxation of the perfect supercell, and band edges in the primitive cell, in our DFT code (216 atoms): 17 s on one H100.", "HISS in our DFT code: both charges' relaxations, the points of both curves, and the searches for lower electronic states (217 atoms): 702 s on one H100.", "HISS relaxation of the perfect supercell, and band edges in the primitive cell, in our DFT code (216 atoms): 37 s on one H100.", "r²SCAN in our DFT code: both charges' relaxations, the points of both curves, and the searches for lower electronic states (217 atoms): 4,926 s on 32 vCPUs (AMD EPYC 9755).", "r²SCAN relaxation of the perfect supercell, and band edges in the primitive cell, in our DFT code (216 atoms): 69 s on 32 vCPUs (AMD EPYC 9755)."]}